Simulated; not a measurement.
{"formula": "Nb4MoRu", "space_group": "P4/mmm", "property": "Mössbauer parameters", "of": {"nucleus": "99Ru"}, "method": {"name": "r²SCAN", "program": "dft", "known_error": "In our tests its isomer shifts missed 11 measured ones by 0.06 mm/s on average, of a range of 1.9."}, "notes": ["The parameters are for atoms at rest. Velocities are for the γ ray of 89.4 keV. The coupling is eQVzz, for the excited level's tabulated quadrupole moment Q of +231 mb (Stone, IAEA, INDC(NDS)-0833, 2021).", "The isomer shift is against Ru metal, from the density at the nucleus by a straight line that is fitted to the measured shifts of 11 sites. Four of those are complex ions, which we calculated in salts of our own choice. We haven't compared this nucleus's calculated couplings with measured ones."], "values": {"sites": {"Ru": {"isomer_shift_mm_per_s": 0.0, "quadrupole_coupling_mm_per_s": -0.41, "Vzz_1e21_V_per_m2": -5.29, "asymmetry": 0, "Vzz_axis": "along c"}}}, "structure": {"cell": {"a": 3.213, "c": 9.777}, "sites": [["Nb", "2g", 0, 0, 0.3389], ["Nb", "2h", 0.5, 0.5, 0.163], ["Mo", "1a", 0, 0, 0], ["Ru", "1d", 0.5, 0.5, 0.5]], "relaxed_in": "r²SCAN", "starting_structure": "a calculated one from the Alexandria database"}, "ground_state": {"method": "r²SCAN", "program": "dft", "energy_above_hull_meV_per_atom": 13, "magnetic_order": "none"}, "notes_on_the_results": {"notes": ["By Löwdin's projections, Ru's d orbitals hold 7.29 electrons, and dxy + dx²−y² − (dxz + dyz)/2 − dz² is +0.03, with z along the axis of Vzz. These counts move charge from anions to cations, so they compare only between sites with like neighbours, and to about 0.03 electron. A positive imbalance makes Vzz more positive, but uneven p orbitals, which aren't counted, often outweigh it."]}, "run_times": {"this_property": ["r²SCAN single point with electric field gradients (6 atoms, 3,888 k-points): 11 s on 16 vCPUs (AMD EPYC).", "r²SCAN single point with electric field gradients (6 atoms, 1,800 k-points): 14 s on 4 vCPUs (AMD EPYC).", "r²SCAN single point (6 atoms, 864 k-points): 15 s on 4 vCPUs (AMD EPYC).", "Together these used 4.9 vCPU-minutes."]}}